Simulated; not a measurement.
{"formula": "TiTaW6", "space_group": "P4/mmm", "property": "Bader charges", "method": {"name": "r²SCAN, with Bader's analysis of the density", "program": "our DFT code", "known_error": "In our tests on over 100 crystals, our DFT code's and VASP's mean charges of an element differed by 0.01 e in the median, and by about 0.3 e at most, in perchlorates, where our DFT code's match a calculation with all the electrons."}, "notes": ["Sites are numbered by element in the order of the structure's list, and are given only where an element's atoms differ by 0.05 e or more.", "A Bader charge is not an oxidation state: in a salt it's usually smaller, and in an alloy it also counts how the atoms share the space.", "Our own script averages the atoms' charges, and gives any maximum of the density on a bond between two like atoms of a non-metal or metalloid to those atoms.", "Electrons between the atoms, as in an electride, count as an atom's unless the density has a maximum there.", "The values leave out spin–orbit coupling."], "structure": {"cell": {"a": 4.492, "c": 6.359}, "sites": [["Ti", "1a", 0, 0, 0], ["Ta", "1d", 0.5, 0.5, 0.5], ["W", "1b", 0, 0, 0.5], ["W", "1c", 0.5, 0.5, 0], ["W", "4i", 0, 0.5, 0.2486]], "relaxed_in": "r²SCAN", "starting_structure": "a calculated one from the Open Quantum Materials Database"}, "values": {"mean_charges_e": {"Ti": 1.24, "Ta": 0.76, "W": -0.33}, "charges_of_unlike_sites_e": {"W1": -0.15, "W2": -0.25, "W3": -0.4}, "mean_basin_volumes_Å3": {"Ti": 9.5, "Ta": 13.9, "W": 17.5}}, "ground_state": {"method": "r²SCAN", "program": "our DFT code", "energy_above_hull_meV_per_atom": 28, "magnetic_order": "none"}, "run_times": {"this_property": ["Our DFT code, r²SCAN single point with Bader charges (8 atoms, 720 k-points): 49 s on 4 vCPUs (AMD EPYC)."]}}